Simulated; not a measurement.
{"series": "Exchange of OMe in M(OMe)3 with H2S, in the gas", "what_changes": "the central atom, M", "about": "These values are gathered from the members' own records, and the series may have further members that aren't given here. A pair of members is compared in the methods that have both. The methods disagree on it if two put it in opposite orders, each by more than any stated margin, and it's otherwise too close to tell if one is within that margin. Signs are counted likewise. A percentage is null where the mean size is within the margin. Agreement between methods doesn't show that they're right.", "quantities": [{"quantity": "the reaction's enthalpy at 298 K, in kJ/mol", "methods_and_checks": ["Single points, in Gaussian bases, on PBE0-D3(BJ) structures, with shared vibrational and spin–orbit terms. CCSD(T) is in a triple-zeta basis, with MP2's correction to quadruple zeta. A member may never have been made. The check that follows covers only the members that are marked as within it. On 30 measured exchange enthalpies (nearly all the mean, per ligand, of replacing all of a centre's halides, methyls or hydrides with HF or water), ωB97M-V is off by a mean of 5 kJ/mol (11%), and passes the marks that were set beforehand."], "members": [{"member": "B(OMe)3", "ωB97M-V": 70.0, "PBE0-D3(BJ)": 61.1, "r²SCAN-D4": 66.3, "ωB97M(2)": 68.2, "CCSD(T)": 70.0}, {"member": "Al(OMe)3", "ωB97M-V": 22.6, "PBE0-D3(BJ)": 13.9, "r²SCAN-D4": 20.9, "ωB97M(2)": 21.4, "CCSD(T)": 24.1}, {"member": "Ga(OMe)3", "ωB97M-V": -37.7, "PBE0-D3(BJ)": -44.5, "r²SCAN-D4": -38.8, "ωB97M(2)": -35.7, "CCSD(T)": -34.4}, {"member": "In(OMe)3", "ωB97M-V": -70.2, "PBE0-D3(BJ)": -76.2, "r²SCAN-D4": -68.5, "ωB97M(2)": -67.7, "CCSD(T)": -67.8}], "agreement": {"margin": 4.0, "all methods": {"on_each_member's_sign": {"agree": 4, "disagree": 0}, "on_each_pair's_order": {"agree": 6, "disagree": 0}}, "PBE0-D3(BJ) against ωB97M-V": {"on_each_member's_sign": {"agree": 4, "disagree": 0}, "on_each_pair's_order": {"agree": 6, "disagree": 0}, "mean_difference": -7.6, "mean_absolute_difference_as_percent_of_the_mean_size": 15.2, "mean_absolute_difference_in_changes_between_members_as_percent_of_their_mean_size": 2.2}, "r²SCAN-D4 against ωB97M-V": {"on_each_member's_sign": {"agree": 4, "disagree": 0}, "on_each_pair's_order": {"agree": 6, "disagree": 0}, "mean_difference": -1.2, "mean_absolute_difference_as_percent_of_the_mean_size": 4.1, "mean_absolute_difference_in_changes_between_members_as_percent_of_their_mean_size": 3.5}, "ωB97M(2) against ωB97M-V": {"on_each_member's_sign": {"agree": 4, "disagree": 0}, "on_each_pair's_order": {"agree": 6, "disagree": 0}, "mean_difference": 0.375, "mean_absolute_difference_as_percent_of_the_mean_size": 3.7, "mean_absolute_difference_in_changes_between_members_as_percent_of_their_mean_size": 3.3}, "CCSD(T) against ωB97M-V": {"on_each_member's_sign": {"agree": 4, "disagree": 0}, "on_each_pair's_order": {"agree": 6, "disagree": 0}, "mean_difference": 1.8, "mean_absolute_difference_as_percent_of_the_mean_size": 3.6, "mean_absolute_difference_in_changes_between_members_as_percent_of_their_mean_size": 2.2}}}, {"quantity": "the saddle point's enthalpy over the separate reactants at 298 K, in kJ/mol", "methods_and_checks": ["Single points, in Gaussian bases, on PBE0-D3(BJ) structures, with shared vibrational and spin–orbit terms. CCSD(T) is in a triple-zeta basis, with MP2's correction to quadruple zeta. A member may never have been made. The check that follows covers only the members that are marked as within it. A check on 9 measured activation energies (of β-hydride elimination from alkyls of B, Al and Ga, and of the decay of SiH4, Si2H6 and GeH4) missed its marks, as only 5 gave a saddle in PBE0. With ωB97M-V added for such saddles, 9 of the same cases give one, and ωB97M-V is off by a mean of 10 kJ/mol (6.3%), and most on Si2H6, whose saddle lies under its products. Its changes between like molecules are 83% off, and too few are clear for a verdict. Any complex of the two reactants isn't calculated here. Where a Lewis acid meets a base such as NH3 or H2O, the barrier from their complex can be higher by 100 kJ/mol or more."], "members": [{"member": "B(OMe)3", "ωB97M-V": 117.6, "PBE0-D3(BJ)": 102.7, "r²SCAN-D4": 100.4, "ωB97M(2)": 120.8, "CCSD(T)": 121.4}, {"member": "Al(OMe)3", "note": "The saddle lies below the separate reactants, which first bind to each other. In enthalpy the saddle lies below the separate products, so parting those takes more than this barrier.", "ωB97M-V": -17.3, "PBE0-D3(BJ)": -34.9, "r²SCAN-D4": -36.8, "ωB97M(2)": -15.9, "CCSD(T)": -15.0}, {"member": "Ga(OMe)3", "note": "The saddle lies below the separate reactants, which first bind to each other.", "ωB97M-V": -19.3, "PBE0-D3(BJ)": -34.1, "r²SCAN-D4": -38.3, "ωB97M(2)": -18.0, "CCSD(T)": -17.5}, {"member": "In(OMe)3", "note": "The saddle lies below the separate reactants, which first bind to each other.", "ωB97M-V": -45.0, "PBE0-D3(BJ)": -54.5, "r²SCAN-D4": -57.4, "ωB97M(2)": -44.7, "CCSD(T)": -43.7}], "agreement": {"margin": 4.0, "all methods": {"on_each_member's_sign": {"agree": 4, "disagree": 0}, "on_each_pair's_order": {"agree": 5, "disagree": 0, "too_close_to_tell": 1}}, "PBE0-D3(BJ) against ωB97M-V": {"on_each_member's_sign": {"agree": 4, "disagree": 0}, "on_each_pair's_order": {"agree": 5, "disagree": 0, "too_close_to_tell": 1}, "mean_difference": -14.2, "mean_absolute_difference_as_percent_of_the_mean_size": 28.5, "mean_absolute_difference_in_changes_between_members_as_percent_of_their_mean_size": 5.0}, "r²SCAN-D4 against ωB97M-V": {"on_each_member's_sign": {"agree": 4, "disagree": 0}, "on_each_pair's_order": {"agree": 5, "disagree": 0, "too_close_to_tell": 1}, "mean_difference": -17.0, "mean_absolute_difference_as_percent_of_the_mean_size": 34.2, "mean_absolute_difference_in_changes_between_members_as_percent_of_their_mean_size": 4.7}, "ωB97M(2) against ωB97M-V": {"on_each_member's_sign": {"agree": 4, "disagree": 0}, "on_each_pair's_order": {"agree": 5, "disagree": 0, "too_close_to_tell": 1}, "mean_difference": 1.55, "mean_absolute_difference_as_percent_of_the_mean_size": 3.1, "mean_absolute_difference_in_changes_between_members_as_percent_of_their_mean_size": 1.8}, "CCSD(T) against ωB97M-V": {"on_each_member's_sign": {"agree": 4, "disagree": 0}, "on_each_pair's_order": {"agree": 5, "disagree": 0, "too_close_to_tell": 1}, "mean_difference": 2.3, "mean_absolute_difference_as_percent_of_the_mean_size": 4.6, "mean_absolute_difference_in_changes_between_members_as_percent_of_their_mean_size": 1.6}}}]}